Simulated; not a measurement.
{"material": "NiP on Si(110)", "family": "metallic compounds on silicon and germanium", "design": {"semiconductor": "Si", "face": "(110)", "contact": "NiP"}, "name": "NiP on Si(110)", "semiconductor": "Si", "semiconductor_face": "(110)", "contact": "NiP", "contact_structure": "relaxed from COD 1537574", "contact_space_group": "Pbca", "spin": "none, so any magnetic order is left out", "terminating_element": null, "segregated_element": null, "method": "Periodic cells of alternating semiconductor and contact, each with two interfaces and its own orientation of the contact, which takes the strain. The learned potential PET-MAD chose each cell's endings and arrangement. Our DFT code then relaxed all but the semiconductor's middle in r²SCAN (PAW, 480 eV). A barrier joins r²SCAN's Fermi level to the bulk's HSE06 band edges through the electrostatic potential in that middle, with spin–orbit coupling in the valence edge. It and the interface energy are means of the cell's two interfaces. The interface energy is against the bulk semiconductor and the strained contact, whose strain energy is the learned potential's, at the chemical potentials given, and against the pure element for any added atoms. A relaxation has settled once its forces are under 0.12 eV/Å and the next step promises under 0.03 eV, or once they are under 0.35 eV/Å and two steps have gained under 0.03 eV.", "check_against_measurements": {"summary": "This method failed its comparison with measurements on such contacts. Against published barriers of 12 compound contacts on Si and Ge, half of them sputtered nitrides and most with one reading, it was 0.30 eV off (root mean square). The difference between two contacts was 0.36 eV off, which is worse than the 0.26 eV of predicting none, and had the right sign in only 7 of 18 pairs that differ by 0.2 eV or more. Three of the nitrides, including the worst miss, had an amorphous layer at the interface, which the calculation lacks, but it fails without them too. SiGe and interface energies are unchecked. So these values are this method's, and aren't known to be a real contact's.", "properties": {}}, "notes": ["with one cell, the barrier is that of the arrangement found, and another search could give a different one", "every interface is clean and at 0 K; the search lets the outer 3 to 4 Å of each crystal mix, which for a reactive metal can take up most or all of the contact, as that may be only 11 Å thick", "the search is short and can miss the lowest arrangement, and the barriers have no image lowering or band bending", "the k-mesh is shifted to leave out the zone's centre, so states at a band's very edge aren't sampled; a negative barrier means that the Fermi level lies in the band, and its size is rough", "VASP supplied the band edges' small steps from the k-mesh to the true extrema, and the spin–orbit shift"], "electron_barrier_eV": 0.52, "hole_barrier_eV": 0.6, "hse06_band_gap_eV": 1.12, "interface_energy_J_per_m2": 0.99, "values_are": "means over the cells", "cells_without_a_result": 0, "barrier_standard_error_eV": 0.14, "barrier_standard_error_is": "from the 0.14 eV by which such a contact's cells usually scatter", "chemical_potentials_against_the_elements_eV": {"Si": 0.0, "Ni": -0.47, "P": -0.47}, "cells": [{"contact_face": "(001)", "contact_strains_percent": [-2.9, -3.0], "area_angstrom2": 62.8, "formula": "Ni32P28Si78", "electron_barrier_eV": 0.52, "hole_barrier_eV": 0.6, "interface_energy_J_per_m2": 0.99, "k_mesh": [4, 4, 1], "largest_force_eV_per_angstrom": 0.113, "relaxation_settled": true, "thickest_mixed_layer_angstrom": 0.2, "contact_atoms": 60, "contact_atoms_over_3.6_angstrom_from_the_semiconductors": 30, "structure_from_the_learned_potential": {"lattice_angstrom": [[3.846, 5.44, 0.0], [-7.693, 5.44, 0.0], [2.121, -0.082, 36.451]], "species": ["P", "P", "P", "P", "P", "P", "P", "P", "Ni", "Ni", "Ni", "Ni", "Ni", "Ni", "Ni", "Ni", "Si", "P", "Si", "Si", "Si", "Si", "Si", "Si", "Si", "Si", "Si", "Si", "Si", "Si", "Si", "Si", "Si", "Si", "Si", "Si", "Si", "Si", "Si", "Si", "Si", "Si", "Si", "Si", "Si", "Si", "Si", "Si", "Si", "Si", "Si", "Si", "Si", "Si", "Si", "Si", "Si", "Si", "Si", "Si", "Si", "Si", "Si", "Si", "Si", "Si", "Si", "Si", "Si", "Si", "Si", "Si", "Si", "Si", "Si", "Si", "Si", "Si", "Si", "Si", "Si", "Si", "Si", "Si", "Si", "Si", "Si", "Si", "Si", "Si", "Si", "Si", "Si", "Si", "Si", "P", "P", "P", "Ni", "Ni", "Ni", "Ni", "Ni", "Ni", "Ni", "Ni", "P", "P", "P", "P", "P", "P", "Ni", "Ni", "Ni", "Ni", "Ni", "Ni", "Ni", "Ni", "P", "P", "P", "P", "P", "P", "P", "P", "P", "P", "Ni", "Ni", "Ni", "Ni", "Ni", "Ni", "Ni", "Ni"], "cartesian_positions_angstrom": [[-1.93, 8.851, -15.072], [0.162, 3.315, -15.081], [2.142, 6.008, -15.103], [-3.825, 6.189, -15.091], [-4.733, 8.791, -14.103], [-6.83, 6.214, -14.128], [-3.156, 3.624, -14.046], [-0.758, 5.987, -13.674], [-1.137, 3.827, -13.294], [1.14, 7.024, -13.385], [-2.806, 5.63, -13.132], [2.838, 5.365, -13.063], [0.951, 2.766, -13.03], [-4.878, 6.709, -13.036], [-1.05, 8.083, -13.085], [-2.702, 9.735, -12.99], [0.726, 4.879, -12.081], [-4.524, 4.702, -11.945], [-0.996, 1.971, -11.916], [-2.984, 7.661, -11.838], [-5.512, 7.949, -11.204], [-4.093, 9.804, -11.205], [0.097, 5.602, -9.872], [-2.053, 6.73, -9.813], [-3.94, 5.286, -9.704], [-1.796, 1.516, -9.665], [-5.731, 6.724, -9.308], [-0.005, 0.07, -9.272], [0.044, 4.213, -7.835], [-1.959, 8.039, -7.774], [-3.891, 3.983, -7.758], [-1.863, 2.824, -7.737], [1.908, 2.786, -7.561], [-3.821, 9.458, -7.53], [-1.931, 6.766, -5.791], [-5.767, 6.791, -5.721], [-1.897, 1.406, -5.81], [-3.862, 5.398, -5.818], [0.008, 0.021, -5.707], [0.025, 5.467, -5.81], [-3.846, 4.08, -3.846], [-3.846, 9.519, -3.846], [0.0, 4.08, -3.846], [-1.923, 8.159, -3.846], [1.923, 2.72, -3.846], [-1.923, 2.72, -3.846], [-1.923, 6.8, -1.923], [-5.77, 6.8, -1.923], [-1.923, 1.36, -1.923], [-3.846, 5.44, -1.923], [0.0, 0.0, -1.923], [0.0, 5.44, -1.923], [-3.846, 4.08, 0.0], [-3.846, 9.519, 0.0], [0.0, 4.08, 0.0], [-1.923, 8.159, 0.0], [1.923, 2.72, 0.0], [-1.923, 2.72, 0.0], [-1.923, 6.8, 1.923], [-5.77, 6.8, 1.923], [-1.923, 1.36, 1.923], [-3.846, 5.44, 1.923], [0.0, 0.0, 1.923], [0.0, 5.44, 1.923], [-3.846, 4.08, 3.846], [-3.846, 9.519, 3.846], [0.0, 4.08, 3.846], [-1.923, 8.159, 3.846], [1.923, 2.72, 3.846], [-1.923, 2.72, 3.846], [-1.94, 6.784, 5.77], [-5.765, 6.81, 5.78], [-1.924, 1.357, 5.763], [-3.865, 5.423, 5.788], [0.007, 0.008, 5.761], [-0.004, 5.443, 5.763], [0.008, 4.068, 7.674], [-1.94, 2.738, 7.67], [-3.885, 4.056, 7.724], [-5.748, 8.172, 7.707], [-3.837, 9.542, 7.69], [-1.953, 8.118, 7.712], [0.022, 5.44, 9.582], [-1.936, 1.376, 9.576], [-1.966, 6.671, 9.596], [0.016, 0.088, 9.568], [-5.731, 6.848, 9.659], [-3.922, 5.362, 9.689], [0.064, 4.011, 11.428], [-1.96, 2.804, 11.436], [-2.028, 8.064, 11.456], [-3.797, 9.63, 11.467], [-5.702, 8.135, 11.659], [-3.943, 4.062, 11.708], [-6.154, 5.117, 13.112], [-3.24, 7.174, 13.248], [0.144, 4.756, 13.537], [-1.856, 2.059, 13.523], [-5.425, 7.153, 13.737], [-3.944, 5.143, 13.766], [-3.867, 9.198, 14.167], [-1.572, 8.466, 13.964], [2.112, 5.489, 14.502], [0.109, 6.754, 14.544], [0.086, 2.61, 14.527], [-1.752, 4.128, 14.557], [-3.674, 3.403, 15.236], [1.938, 3.446, 15.257], [-7.333, 5.944, 15.04], [-1.96, 6.242, 15.02], [-2.636, 8.784, 16.093], [-0.868, 3.427, 16.51], [-4.61, 8.092, 16.996], [-0.727, 5.382, 17.766], [-4.566, 4.042, 17.189], [-0.774, 1.323, 17.432], [-2.685, 6.722, 17.104], [1.176, 4.02, 17.403], [-2.687, 2.653, 17.736], [-6.516, 5.401, 17.018], [1.075, 6.123, 16.492], [-4.612, 6.044, 15.99], [-0.94, 7.535, 18.322], [-4.493, 10.082, 18.173], [-2.805, 4.82, 18.366], [1.243, 1.922, 18.2], [-3.609, 7.399, 19.16], [0.423, 4.585, 19.488], [-5.574, 4.718, 19.171], [-1.564, 1.882, 19.482], [-5.564, 6.769, 20.131], [-1.688, 4.065, 20.201], [-1.745, 8.136, 20.362], [2.123, 5.437, 20.754], [-3.656, 5.396, 20.43], [0.184, 2.662, 20.737], [0.188, 6.752, 20.086], [-3.689, 9.47, 20.125]]}, "structure_relaxed_in_r2scan": {"lattice_angstrom": [[3.846, 5.44, 0.0], [-7.693, 5.44, 0.0], [2.122, -0.094, 36.486]], "species": ["P", "P", "P", "P", "P", "P", "P", "P", "Ni", "Ni", "Ni", "Ni", "Ni", "Ni", "Ni", "Ni", "Si", "P", "Si", "Si", "Si", "Si", "Si", "Si", "Si", "Si", "Si", "Si", "Si", "Si", "Si", "Si", "Si", "Si", "Si", "Si", "Si", "Si", "Si", "Si", "Si", "Si", "Si", "Si", "Si", "Si", "Si", "Si", "Si", "Si", "Si", "Si", "Si", "Si", "Si", "Si", "Si", "Si", "Si", "Si", "Si", "Si", "Si", "Si", "Si", "Si", "Si", "Si", "Si", "Si", "Si", "Si", "Si", "Si", "Si", "Si", "Si", "Si", "Si", "Si", "Si", "Si", "Si", "Si", "Si", "Si", "Si", "Si", "Si", "Si", "Si", "Si", "Si", "Si", "Si", "P", "P", "P", "Ni", "Ni", "Ni", "Ni", "Ni", "Ni", "Ni", "Ni", "P", "P", "P", "P", "P", "P", "Ni", "Ni", "Ni", "Ni", "Ni", "Ni", "Ni", "Ni", "P", "P", "P", "P", "P", "P", "P", "P", "P", "P", "Ni", "Ni", "Ni", "Ni", "Ni", "Ni", "Ni", "Ni"], "cartesian_positions_angstrom": [[-1.925, 8.871, -15.068], [0.17, 3.318, -15.096], [2.144, 5.992, -15.113], [-3.842, 6.168, -15.076], [-4.655, 8.748, -14.087], [-6.782, 6.19, -14.17], [-3.155, 3.624, -14.097], [-0.788, 6.011, -13.722], [-1.132, 3.824, -13.318], [1.141, 7.015, -13.406], [-2.81, 5.602, -13.156], [2.792, 5.334, -13.073], [0.978, 2.81, -13.061], [-4.868, 6.696, -13.01], [-1.029, 8.094, -13.136], [-2.701, 9.734, -12.98], [0.685, 4.888, -12.088], [-4.488, 4.66, -11.908], [-0.993, 1.969, -11.938], [-2.957, 7.654, -11.848], [-5.537, 7.947, -11.194], [-4.099, 9.785, -11.191], [0.09, 5.605, -9.862], [-2.062, 6.74, -9.803], [-3.943, 5.287, -9.666], [-1.807, 1.532, -9.671], [-5.744, 6.721, -9.289], [-0.024, 0.071, -9.264], [0.033, 4.218, -7.832], [-1.963, 8.038, -7.767], [-3.895, 3.979, -7.734], [-1.869, 2.819, -7.728], [1.895, 2.788, -7.552], [-3.824, 9.456, -7.524], [-1.935, 6.768, -5.788], [-5.774, 6.794, -5.716], [-1.899, 1.403, -5.808], [-3.869, 5.402, -5.812], [0.004, 0.018, -5.704], [0.02, 5.463, -5.812], [-3.846, 4.08, -3.846], [-3.846, 9.519, -3.846], [0.0, 4.08, -3.846], [-1.923, 8.159, -3.846], [1.923, 2.72, -3.846], [-1.923, 2.72, -3.846], [-1.923, 6.8, -1.923], [-5.77, 6.8, -1.923], [-1.923, 1.36, -1.923], [-3.846, 5.44, -1.923], [0.0, 0.0, -1.923], [0.0, 5.44, -1.923], [-3.846, 4.08, 0.0], [-3.846, 9.519, 0.0], [0.0, 4.08, 0.0], [-1.923, 8.159, 0.0], [1.923, 2.72, 0.0], [-1.923, 2.72, 0.0], [-1.923, 6.8, 1.923], [-5.77, 6.8, 1.923], [-1.923, 1.36, 1.923], [-3.846, 5.44, 1.923], [0.0, 0.0, 1.923], [0.0, 5.44, 1.923], [-3.846, 4.08, 3.846], [-3.846, 9.519, 3.846], [0.0, 4.08, 3.846], [-1.923, 8.159, 3.846], [1.923, 2.72, 3.846], [-1.923, 2.72, 3.846], [-1.934, 6.79, 5.772], [-5.758, 6.816, 5.784], [-1.919, 1.362, 5.762], [-3.861, 5.425, 5.788], [0.014, 0.01, 5.759], [0.002, 5.445, 5.762], [0.014, 4.074, 7.672], [-1.93, 2.742, 7.667], [-3.874, 4.058, 7.722], [-5.74, 8.184, 7.711], [-3.824, 9.551, 7.686], [-1.943, 8.123, 7.714], [0.036, 5.444, 9.572], [-1.922, 1.382, 9.562], [-1.95, 6.678, 9.596], [0.038, 0.11, 9.55], [-5.706, 6.865, 9.66], [-3.908, 5.36, 9.69], [0.063, 4.033, 11.43], [-1.934, 2.778, 11.44], [-2.006, 8.108, 11.43], [-3.786, 9.641, 11.44], [-5.684, 8.168, 11.662], [-3.906, 4.052, 11.703], [-6.21, 5.168, 13.133], [-3.196, 7.149, 13.225], [0.072, 4.813, 13.532], [-1.808, 2.0, 13.521], [-5.374, 7.202, 13.725], [-3.973, 5.137, 13.746], [-3.852, 9.183, 14.212], [-1.562, 8.489, 13.88], [2.047, 5.434, 14.581], [0.123, 6.817, 14.548], [0.106, 2.633, 14.552], [-1.785, 4.086, 14.569], [-3.719, 3.446, 15.223], [1.952, 3.401, 15.286], [-7.418, 5.956, 15.043], [-1.904, 6.212, 14.98], [-2.655, 8.784, 16.081], [-0.866, 3.418, 16.504], [-4.643, 8.05, 17.048], [-0.755, 5.381, 17.774], [-4.579, 4.02, 17.192], [-0.796, 1.288, 17.42], [-2.672, 6.728, 17.043], [1.159, 4.042, 17.415], [-2.674, 2.669, 17.747], [-6.503, 5.407, 16.991], [1.024, 6.16, 16.5], [-4.589, 6.008, 15.958], [-0.916, 7.508, 18.341], [-4.493, 10.078, 18.155], [-2.803, 4.818, 18.346], [1.189, 1.934, 18.212], [-3.61, 7.388, 19.144], [0.414, 4.573, 19.505], [-5.579, 4.711, 19.162], [-1.566, 1.856, 19.494], [-5.583, 6.767, 20.104], [-1.696, 4.027, 20.187], [-1.75, 8.127, 20.371], [2.142, 5.41, 20.764], [-3.667, 5.402, 20.387], [0.197, 2.637, 20.736], [0.196, 6.726, 20.146], [-3.69, 9.459, 20.084]]}}], "notes_on_the_results": {"notes": ["the chemical potentials given are in the middle of the range that the two crystals allow; the search could add or remove atoms at those, as if from a reservoir, and the interface energy includes what that gained; had the two crystals been their only source, with pure elements left over, the same cells would give about 1.2 J/m², or less if those elements reacted in turn"]}, "run_times": ["structure search with the learned potential PET-MAD (138 atoms): 775 s on 16 vCPUs (AMD EPYC).", "r²SCAN relaxation in our DFT code (138 atoms): 78 s on 16 vCPUs (AMD EPYC).", "r²SCAN single point in our DFT code (138 atoms): 469 s on 16 vCPUs (AMD EPYC)."]}